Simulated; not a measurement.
{"formula": "ScWN3", "space_group": "R3c", "property": "point defect", "of": {"defect": "N vacancy"}, "method": {"name": "DD-RSH-CAM supercell at one k-point, with the atoms held where r²SCAN left them after a search in PBEsol, and corrected for its size", "program": "VASP 6.6.1, with our DFT code for the band gap and the permittivities, and pydefect 0.10.1 for the correction", "known_error": "Seven anion vacancies' levels were 0.2 eV from measured ones on average."}, "notes": ["Charges from +3 to +1 were calculated, in a supercell of 80 atoms whose images lie 10.6 Å apart. There, at one mean-value k-point, away from Γ, VASP relaxed five defect structures with PBEsol, and then, with r²SCAN, the best at each charge that the defect held. A relaxation stops, often at its first step in the second functional, once it is predicted to gain under 4 meV more in the first or 8 meV in the second, and that gain is counted. One that runs out of steps may have up to 50 meV left. The size correction (after Kumagai and Oba) uses a static permittivity of 23 to 90 by axis.", "The remaining notes are on the crystal's structure and ground state.", "The gap in r²SCAN is typically 20 to 30% too narrow, by our tests.", "With spin–orbit coupling a gap in r²SCAN is usually too narrow, so it needn't be nearer the real one than the gap without."], "caution": "Some of these results are doubtful; see the notes after them.", "structure": {"cell": {"a": 5.318, "c": 14.16}, "sites": [["Sc", "6a", 0, 0, 0], ["W", "6a", 0, 0, 0.2207], ["N", "18b", 0.0545, 0.3402, 0.2782]], "relaxed_in": "r²SCAN", "starting_structure": "a calculated one from the Alexandria database"}, "values": {"host_band_gap_eV": 2.39, "stable_charges": null, "transition_levels": [{"charges": "+3/+1", "above_valence_band_eV": null, "below_conduction_band_eV": null}, {"charges": "+1/0", "above_valence_band_eV": null, "below_conduction_band_eV": null}]}, "ground_state": {"method": "r²SCAN", "program": "our DFT code", "energy_above_hull_meV_per_atom": 49, "magnetic_order": "none"}, "notes_on_the_results": {"notes": ["VASP then ran DD-RSH-CAM on two of the defect's structures and on the perfect cell, with the atoms held. Those are the states that were stable in r²SCAN or might become so, and the hybrid hasn't tested any other charge. The valence-band top is the perfect cell's highest level, moved by r²SCAN's step from its k-point to the true top, and the gap of 2.4 eV is DD-RSH-CAM's by our DFT code. These values leave out spin–orbit coupling, which narrows the ground state's gap by 0.11 eV. DD-RSH-CAM's share of exact exchange falls from 100% at short range to 9% at long range, which is the inverse of the crystal's electronic permittivity, and is half way between at 0.3 Å. Where a band edge is made of d levels whose shell isn't full, DD-RSH-CAM's gap can be far too wide: by 1 to 3 eV in the monoxides from MnO to NiO (Liu et al., 2020, J. Phys.: Condens. Matter 32, 015502). In our tests it is 0.7 eV too wide in TiO₂, whose shell is empty, and in LiCoO₂, whose cobalt has no moment, it is 6.5 eV where HSE06 gives 4.2.", "The study in r²SCAN has these doubts. No charge more negative than +1 was calculated. The defect may rearrange again to take more carriers, so which of those are stable isn't known. The hybrid ran only on its structures, so a level beside a charge of 0 isn't settled here either.", "A carrier is widely spread in the hybrid. In so small a cell its exchange with itself and the size correction then make its level too deep, so that isn't settled.", "As the Fermi level rises through the gap, the defect's charge seems to go from +3 to +1, then 0. (+3/+1) isn't settled, and came out 2.05 eV above the valence-band top and 0.34 eV below the conduction-band bottom. It takes more than one electron at once (negative U), and there the charge +2 lies 0.31 eV higher by a hydrogen-like estimate. (+1/0) is shallow: no supercell had that charge, and a hydrogen-like model with a calculated band mass of 0.6 free-electron masses binds it by under 0.01 eV. No negative state was found to be stable in the gap.", "Counting from the valence-band top, the study from r²SCAN's energies, in HSE06's gap of 2.4 eV, has (+3/+1) at 2.33 eV; (+1/0) shallow, under 0.01 eV from the conduction-band bottom by a hydrogen-like model. That puts (+3/+1) 0.11 eV below HSE06's conduction-band bottom. Not all of that study's levels are settled.", "At a charge of +3, its 2 nearest W (at first 1.87 to 2.24 Å away) move by 0.1 to 0.5 Å outwards, and its 2 nearest Sc (at first 2.19 to 2.27 Å away) move about 0.25 Å outwards. At a charge of +1, its 2 nearest W (at first 1.87 to 2.24 Å away) move by 0.1 to 0.4 Å outwards, and its 2 nearest Sc (at first 2.19 to 2.27 Å away) move about 0.1 Å outwards.", "At a charge of +1 a carrier has a wide orbital, which in so small a cell gains up to 0.17 eV too much by exchange with itself, so it may be bound that much less.", "No run was made at a charge of 0, so a deeper state there isn't ruled out. No run was made at a negative charge, since the search stops where PBEsol shows no level of the defect's own for more electrons, so such a state isn't ruled out."]}, "run_times": {"this_property": ["Our DFT code, r²SCAN DFPT permittivity and Born charges with their ground state (10 atoms, 5×5×5 k-mesh, further k-points of its own for the field's response): 36 s on 4 vCPUs (AMD EPYC 7R13).", "Our DFT code, RPA@r²SCAN dielectric matrix at one q-point with its ground state (10 atoms, 4 k-points, 1,038 empty bands, 150 eV screening cutoff): 18 s on 16 vCPUs (AMD EPYC).", "Our DFT code, DD-RSH-CAM single point (10 atoms, 108 k-points): 26 s on 16 vCPUs (AMD EPYC).", "Our DFT code, DD-RSH-CAM's screened stand-in single point with band energies (10 atoms, 108 k-points, bands at 4 k-points): 56 s on 16 vCPUs (AMD EPYC).", "Our DFT code, r²SCAN single point (10 atoms, 108 k-points): 9 s on 4 vCPUs (AMD EPYC).", "Our DFT code, HSE06 single point with band energies (10 atoms, 108 k-points, bands at 4 k-points): 41 s on 16 vCPUs (AMD EPYC).", "Our DFT code, r²SCAN single point with band energies (10 atoms, 196 k-points, bands at 4 k-points): 10 s on 4 vCPUs (AMD EPYC).", "Our DFT code, r²SCAN DFPT Γ-point phonons, permittivity and Born charges with their ground state (10 atoms, 5×5×5 k-mesh, further k-points of its own for the field's response): 23 s on 16 vCPUs (AMD EPYC).", "pydefect, finite-size charge corrections, 9 runs: 2 to 3 s each on 4 vCPUs, summing to 26 s.", "Its runs, timed or not, include those on the perfect crystal, and the semilocal search for the defect's structures."]}}